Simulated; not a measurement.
{"formula": "Cd3As2", "space_group": "I4_1/acd", "property": "relaxed structure and ground state", "method": {"name": "revPBE+D3", "program": "dft", "in_general": "The crystal is relaxed with density functional theory in a plane-wave PAW code, using revPBE+D3, with spin. That is revPBE, a GGA functional, with the D3(BJ) correction for dispersion forces. DFT starts from a learned potential's guess (PET-MAD or PET-OMat) where that lies near the starting structure, and from the starting structure too where the guess goes far. A few collinear magnetic orders are tried wherever a moment survives, and the relaxation keeps the starting symmetry unless such an order lowers it. All this is at 0 K, for perfectly ordered crystals, without zero-point energy, spin–orbit coupling or a Hubbard U."}, "values": {"volume_Å3_per_atom": 24.94, "density_g_per_cm3": 6.49, "formation_energy_eV_per_atom": 0.024, "band_gap_eV": 0.0, "magnetic_order": "none"}, "structure": {"origin_choice": 2, "cell": {"a": 12.634, "c": 25.004}, "sites": [["Cd", "32g", 0.1148, 0.1263, 0.3303], ["Cd", "32g", 0.1124, 0.1118, 0.0595], ["Cd", "32g", 0.1156, 0.1162, 0.7051], ["As", "16d", 0, 0.25, 0.2639], ["As", "16e", 0.2364, 0, 0.25], ["As", "32g", 0.0136, 0.0153, 0.6276]], "relaxed_in": "revPBE+D3", "starting_structure": "a measured one from the Crystallography Open Database", "before_relaxation": {"space_group": "I4_1/acd", "origin_choice": 2, "cell": {"a": 12.633, "c": 25.427}, "sites": [["Cd", "32g", 0.1078, 0.1383, 0.3225], ["Cd", "32g", 0.1188, 0.1061, 0.0625], ["Cd", "32g", 0.1196, 0.1105, 0.6975], ["As", "16d", 0, 0.25, 0.2507], ["As", "16e", 0.2392, 0, 0.25], ["As", "32g", 0.0079, 0.004, 0.6268]]}}, "measured": ["Measured at 100 K: a = 12.633 Å and c = 25.427 Å (Ali et al., Inorganic Chemistry, 2014; COD 4337945). The relaxed volume is 1.6% smaller. In the measured cell, the relaxed fractional coordinates put the farthest atom 0.34 Å from its measured place. One Cd atom's nearest Cd in the measured crystal lies at 3.21 Å, and in the relaxed one those two lie 3.31 Å apart. Either the calculation or the measurement may be at fault, since published coordinates are often much less sure than the cell."], "notes_on_the_results": {"notes": ["Relaxed Cd₃As₂: space group I4_1/acd, 80 atoms in the primitive cell, 24.94 Å³ per atom, 6.49 g/cm³", "Neighbours: Cd1 has 4 As at 2.63 to 2.99 Å and 1 Cd at 3.39 Å [CdAs₄ tetrahedron, uneven bonds, angles 100 to 129°]. Cd2 has 4 As at 2.60 to 2.92 Å and 4 Cd at 3.14 to 3.39 Å [CdAs₄ tetrahedron, uneven bonds, angles 102 to 124°]. Cd3 has 4 As at 2.63 to 2.97 Å and 2 Cd at 3.14 and 3.24 Å [CdAs₄, with angles of 89 to 120°]. As1 has 6 Cd (2 at 2.67, 2 at 2.70 and 2 at 2.90 Å). As2 has 6 Cd (2 at 2.60, 2 at 2.63 and 2 at 2.99 Å). As3 has 6 Cd at 2.63 to 2.97 Å.", "Formation energy: 0.024 eV per atom, from hcp Cd (space group P6_3/mmc) and grey As (space group R-3m).", "Magnetism: no moments. No lower state came from starting with parallel spins.", "Band gap (revPBE+D3): none, or under 0.05 eV, as the valence and conduction bands touch or nearly do. The density of states at the Fermi level, averaged over about 0.1 eV, is under 0.02 per eV per atom."]}, "run_times": {"this_calculation": ["The learned potential PET-MAD, first guess at the structure, which DFT may not use (80 atoms): 16 s on 4 vCPUs (AMD EPYC).", "revPBE+D3 single point, 5 runs (80 atoms): from 44 s (16 k-points, light settings) to 90 s (75 k-points) on 16 vCPUs (AMD EPYC), summing to 5.5 min.", "revPBE+D3 relaxation (80 atoms, 3×3×3 k-mesh, 6 steps): 1.7 min on 16 vCPUs (AMD EPYC).", "revPBE+D3 single point with band energies, 2 runs (80 atoms, 32 k-points): 95 s (bands at 3 k-points) and 3.7 min (bands at 40 k-points) on 16 vCPUs (Intel Xeon).", "s-dftd3, D3 dispersion energies at several volumes (80 atoms): 1 s on 4 vCPUs (Intel Xeon).", "Together these used 3.3 vCPU-hours."]}}